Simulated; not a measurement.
{"formula": "Li3SrMnN3", "space_group": "R-3", "property": "dielectric response", "method": {"name": "r²SCAN finite displacements for the vibrations and the Born charges, by forces and Berry phases, and HSE06 perturbation theory for the electronic permittivity, at 0 K, in its magnetic order", "program": "dft", "known_error": "In our tests of this method on magnetic insulators in which HSE06 gave a value, most of them with a U, the electronic permittivity was typically 5% from the measured one (12 crystals, whose mean errors reached 10%), and the static one typically 7% (15, many measured at room temperature, whose mean errors reached 21%)."}, "notes": ["Perturbation theory here doesn't take r²SCAN with spin, so the electronic permittivity is HSE06's, on the same structure.", "The indices and the reflectance, at normal incidence, hold well below the gap and above the vibrations, and the polarisability is by Clausius and Mossotti's relation. A single permittivity is a mean over directions, and the single index and the reflectance follow from the mean electronic permittivity. The principal indices are listed lowest first, and the birefringence is their spread.", "Tensors have x along a and y in the plane of a and b, and a Born tensor is that of the atom at its site's listed position, with a row for each direction of the field.", "The listed frequencies are harmonic, at Γ and transverse, with each degenerate set given once. Stability away from Γ wasn't calculated.", "The remaining notes are on the crystal's structure and ground state.", "r²SCAN can choose the wrong magnetic order, or give one to a crystal that really has none."], "caution": "Some of these results are doubtful; see the notes after them.", "structure": {"cell": {"a": 5.822, "c": 18.981}, "sites": [["Li", "18f", 0.0256, 0.3933, 0.3691], ["Sr", "6c", 0, 0, 0.1625], ["Mn", "6c", 0, 0, 0.4335], ["N", "18f", 0.0052, 0.2945, 0.5903]], "relaxed_in": "r²SCAN", "starting_structure": "a measured one from the Crystallography Open Database"}, "values": {"static_permittivity": 13.0, "electronic_permittivity": 5.38, "ionic_permittivity": 7.62, "refractive_index": 2.32, "principal_refractive_indices": [2.196, 2.38, 2.38], "birefringence": 0.185, "reflectance_below_the_gap": 0.158, "electronic_polarisability_Å3_per_formula_unit": 13.2, "static_permittivity_tensor": [[14.3, 0, 0], [0, 14.3, 0], [0, 0, 10.3]], "electronic_permittivity_tensor": [[5.67, 0, 0], [0, 5.67, 0], [0, 0, 4.82]], "born_charges_e": [{"site": "Li", "mean": 1.04, "tensor": [[0.73, -0.38, -0.16], [-0.42, 1.2, -0.23], [-0.06, -0.08, 1.18]]}, {"site": "Sr", "mean": 2.47, "tensor": [[2.84, -0.05, 0], [0.05, 2.84, 0], [0, 0, 1.72]]}, {"site": "Mn", "mean": 1.79, "tensor": [[2.64, 0.05, 0], [-0.05, 2.64, 0], [0, 0, 0.08]]}, {"site": "N", "mean": -2.45, "tensor": [[-2.29, 0.94, 0.24], [0.98, -3.29, -0.4], [0.27, -0.41, -1.78]]}], "infrared_active_frequencies_cm-1": [139, 174, 277, 300, 309, 326, 357, 397, 439, 471, 526, 534, 726, 773], "permittivity_that_each_adds": [2.68, 0.82, 0.37, 0.22, 0.01, 0.01, 0.04, 0.79, 0.32, 0.67, 0.69, 0.02, 0.92, 0.06], "other_optical_frequencies_cm-1": [113, 153, 188, 239, 294, 296, 319, 377, 418, 422, 457, 487, 537, 539, 710, 797], "highest_polar_longitudinal_frequency_cm-1": 835}, "ground_state": {"method": "r²SCAN", "program": "dft", "energy_above_hull_meV_per_atom": 0, "magnetic_order": "antiferromagnetic"}, "notes_on_the_results": {"notes": ["Of the 7.62 that the ions add to the mean permittivity, 2.68 comes from the vibration at 139 cm⁻¹ (kinetic energy 56% Sr, 21% Mn and 15% N), 0.92 from that at 726 cm⁻¹ (70% N and 24% Mn) and 0.82 from that at 174 cm⁻¹ (49% Sr and 42% Mn). The polar vibrations' mean frequency, weighted by what each adds and taken over inverse squares, is 202 cm⁻¹.", "The lowest optical vibration's kinetic energy is 97% Sr, and the highest one's 96% N.", "Where the gap without exact exchange is narrow or closed, as it is here, HSE06's electronic permittivity can be far off.", "The structure's symmetry forbids piezoelectricity.", "For comparison, the crystal was relaxed again and calculated wholly in PBEsol, with a U of 3.9 eV on Mn. Its volume there is 0.6% larger. Its gap on the k-mesh is then 1.41 eV. That gives a mean electronic permittivity of 6.56 and a static one of 14.9, with the lowest vibration at 108 cm⁻¹. That relaxation, and any run in PBEsol with phonons or Berry phases, count in this record's times, but not in its values.", "The remaining notes are on the crystal's structure and ground state.", "Without a U, the gap in r²SCAN of a compound with moments on an open d shell can be several times too narrow."]}, "run_times": {"this_property": ["r²SCAN finite-difference Γ-point phonons with their ground state (16 atoms, 162 k-points, spin-polarised): 4.9 min on 16 vCPUs (AMD EPYC).", "r²SCAN single point with Berry-phase polarisation, 17 runs (16 atoms, 7×7×7 k-mesh, spin-polarised): 16 to 44 s each on 16 vCPUs (AMD EPYC), summing to 9.7 min.", "HSE06 single point (16 atoms, 50 k-points, spin-polarised): 36 s on 16 vCPUs (AMD EPYC).", "HSE06 DFPT permittivity and Born charges with their ground state (16 atoms, 50 k-points, further k-points of its own for the field's response, spin-polarised): 3.3 min on 32 vCPUs (AMD EPYC).", "PBEsol+U single point (16 atoms, 4×4×4 k-mesh, spin-polarised): 15 s on 4 vCPUs (AMD EPYC).", "PBEsol+U single point (16 atoms, 245 k-points, spin-polarised): 13 s on 16 vCPUs (AMD EPYC).", "PBEsol+U relaxation (16 atoms, 4×4×4 k-mesh, spin-polarised, 7 steps): 13 s on 16 vCPUs (AMD EPYC).", "PBEsol+U single point with band energies, 3 runs (16 atoms, 245 k-points, spin-polarised): from 12 s (bands at 15 k-points) to 19 s (bands at 54 k-points) on 16 vCPUs (AMD EPYC), summing to 46 s.", "PBEsol+U DFPT Γ-point phonons, permittivity and Born charges with their ground state (16 atoms, 162 k-points, further k-points of its own for the field's response, spin-polarised): 1.7 min on 16 vCPUs (AMD EPYC).", "Together these used 6.6 vCPU-hours."]}}